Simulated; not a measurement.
{"formula": "NbP", "space_group": "I4_1md", "property": "Bader charges", "method": {"name": "r²SCAN, with Bader's analysis of the density", "program": "our DFT code", "known_error": "In our tests on over 100 crystals, our DFT code's and VASP's mean charges of an element differed by 0.01 e in the median, and by about 0.3 e at most, in perchlorates, where our DFT code's match a calculation with all the electrons."}, "notes": ["A Bader charge is not an oxidation state: in a salt it's usually smaller, and in an alloy it also counts how the atoms share the space.", "Our own script averages the atoms' charges, and gives any maximum of the density on a bond between two like atoms of a non-metal or metalloid to those atoms.", "Electrons between the atoms, as in an electride, count as an atom's unless the density has a maximum there."], "caution": "The crystal's structure or ground state is in some doubt; see the notes after the results.", "values": {"mean_charges_e": {"Nb": 1.23, "P": -1.23}, "mean_basin_volumes_Å3": {"Nb": 13.9, "P": 18.0}}, "structure": {"cell": {"a": 3.34, "c": 11.448}, "sites": [["Nb", "4a", 0, 0, 0], ["P", "4a", 0, 0, 0.4171]], "relaxed_in": "r²SCAN", "starting_structure": "a calculated one from the Materials Project"}, "ground_state": {"method": "r²SCAN", "program": "our DFT code", "energy_above_hull_meV_per_atom": 0, "magnetic_order": "none"}, "notes_on_the_results": {"notes": ["The remaining notes are on the crystal's structure and ground state.", "The ground state's bands, in r²SCAN, touch or overlap only slightly, and that functional can close a real gap."]}, "run_times": {"this_property": ["Our DFT code, r²SCAN single point with Bader charges (4 atoms, 3,200 k-points): 9 s on 4 vCPUs (AMD EPYC)."]}}